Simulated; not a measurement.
{"formula": "NaAsP2O8", "space_group": "C2/m", "property": "spin–orbit splittings at the band edges", "method": {"name": "r²SCAN with spin–orbit coupling", "program": "dft", "known_error": "In our tests on 11 semiconductors with no atom heavier than tellurium, r²SCAN's split-off energies were typically 5% under the measured ones (in Carrier and Wei, arXiv:cond-mat/0403409), while its gaps are usually too narrow, and its spin splittings have had only one test against measurement (Sakano et al., arXiv:1205.3005)."}, "notes": ["The bands, and so the gap, were made self-consistent with spin–orbit coupling, with no atom moved.", "The crystal has an inversion, which with time reversal keeps every level twofold, so no band's spins are split.", "Coordinates of k are in the reciprocal axes of the conventional cell.", "The remaining notes are on the crystal's structure and ground state.", "The gap in r²SCAN is typically 20 to 30% too narrow, by our tests."], "structure": {"cell": {"a": 7.706, "b": 5.03, "c": 7.234, "beta": 91.84}, "sites": [["Na", "2a", 0, 0, 0], ["As", "2c", 0, 0, 0.5], ["P", "4i", 0.3595, 0, 0.7097], ["O", "4i", 0.2309, 0, 0.5393], ["O", "4i", 0.2898, 0, 0.8961], ["O", "8j", 0.021, 0.2497, 0.3181]], "relaxed_in": "r²SCAN", "starting_structure": "a calculated one from the Alexandria database"}, "values": {"r²SCAN_gap_without_the_coupling_eV": 3.34, "r²SCAN_gap_with_the_coupling_eV": 3.34, "valence_top_at": "zone-boundary point k = (1, 0, 0)", "conduction_bottom_at": "zone-boundary point k = (1, 0, 0)", "valence_spin_splitting_meV": 0, "valence_spin_splitting_coefficient_α_eV_Å": 0, "conduction_spin_splitting_meV": 0, "conduction_spin_splitting_coefficient_α_eV_Å": 0}, "ground_state": {"method": "r²SCAN", "program": "dft", "energy_above_hull_meV_per_atom": 17, "magnetic_order": "none"}, "notes_on_the_results": {"notes": ["Without the coupling, neither edge is a threefold level that lies clear of the other bands, so no split-off energy is given."]}, "run_times": {"this_property": ["r²SCAN+SOC single point with band energies (12 atoms, 60 k-points, with a search for the band edges over many further k-points): 10 s on 16 vCPUs (AMD EPYC)."]}}